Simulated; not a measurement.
{"formula": "SnSbF6", "space_group": "Fm-3m", "property": "optical response and colour of a metal", "method": {"name": "r²SCAN", "program": "dft", "known_error": "In our tests on 21 metals, its reflectance near 633 nm missed the measured one by 4 percentage points in the median, but by 19 to 28 in copper, TiN and AuAl₂, and in an earlier test by 38 in VN."}, "notes": ["The spectrum is that of independent particles, without local fields or spin–orbit coupling. The free electrons' damping isn't calculated, but taken as 0.1 eV. The transitions between bands are smeared by 0.1 eV, and their lifetimes, which would smooth peaks and dips, are left out.", "A reflectance is a flat surface's at normal incidence, and the colour is that of its mirror reflection in daylight. They and ε are means over polarisations. The film is free-standing and has that mean ε, and the sunlight is AM1.5G. The sphere is far smaller than the wavelength, and a value for a range is a mean over photon energy. The dip is the lowest clear local minimum from 390 to 750 nm, and its place is only rough.", "The lowest plasmon is taken as the first energy at which ε₁ rises through zero with an ε₂ under 2, or under 5 if that zero is sharp. The strongest peak of energy loss can lie far higher."], "caution": "The crystal's structure or ground state is in some doubt; see the notes after the results.", "values": {"unscreened_plasma_energy_of_free_electrons_eV": 2.84, "lowest_plasmon_eV": 1.58, "interband_onset_eV": 2.32, "width_of_clear_window_above_plasmon_eV": 0.74, "reflectance_percent": {"450 nm": 5, "550 nm": 6, "633 nm": 1, "650 nm": 0}, "permittivity_at_633_nm": {"ε1": 1.4, "ε2": 0.11}, "dip_in_reflectance": {"wavelength_nm": 670, "reflectance_percent": 0}, "interband_ε2": {"0.5 eV": 0.0, "0.75 eV": 0.0, "1 eV": 0.0, "1.25 eV": 0.0, "1.5 eV": 0.0, "2 eV": 0.01, "3 eV": 0.57, "5 eV": 0.1}, "colour_CIELAB": {"L*": 26, "a*": -16, "b*": -4, "C*": 16}, "sunlight_absorbed_by_an_opaque_piece_percent": 62, "daylight_through_a_10_nm_film_percent": 92, "absorption_of_a_small_sphere_in_water_um2_per_um3": {"400 to 700 nm": 4.9, "700 to 1350 nm": 33}, "mean_interband_ε2_from_800_to_2500_nm": 0.0}, "structure": {"cell": {"a": 8.662}, "sites": [["Sn", "4a", 0, 0, 0], ["Sb", "4b", 0.5, 0.5, 0.5], ["F", "24e", 0.2479, 0, 0]], "relaxed_in": "r²SCAN", "starting_structure": "a calculated one from the Open Quantum Materials Database"}, "ground_state": {"method": "r²SCAN", "program": "dft", "energy_above_hull_meV_per_atom": 205, "magnetic_order": "none"}, "notes_on_the_results": {"notes": ["With the transitions between bands, the lowest plasmon lies at 1.58 eV, where the mean ε₁ rises through zero and ε₂, with the free electrons' part, is 0.20.", "Up to 8 eV, the mean ε₂ of the transitions between bands has local peaks of 1.0 at 2.4 eV, 5.4 at 3.6 eV, 3.1 at 5.8 eV and 2.0 at 6.6 eV. It first reaches 1 at 2.32 eV. It stays under 1 from the plasmon up to 2.32 eV, which is a clear window of 0.74 eV.", "Between 0.5 and 5 eV, a small sphere of it in water absorbs with its most prominent peak at 1.11 eV, where its cross-section for each volume is 200 μm² per μm³ and ε is −3.5 + 0.58i. The sphere's plasmon needs ε₁ near −3.5 and a small ε₂.", "The remaining notes are on the crystal's structure and ground state.", "In our runs, under 1% of the halogen-rich crystals that began from a measured structure were metals without moments. So the real crystal may distort, split its valences or take moments, and have a gap, though HSE06 seldom opened one in such a metal's own structure."]}, "run_times": {"this_property": ["r²SCAN single point with independent-particle optics (8 atoms, 7×7×7 k-mesh, 83 bands, k·p interpolation between the k-points): 32 s on 4 vCPUs (Intel Xeon)."]}}